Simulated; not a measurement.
{"formula": "Cu2NiSe3", "space_group": "Cc", "property": "orbital make-up of the electronic states", "method": {"name": "r²SCAN, with Löwdin's projections of the states", "program": "our DFT code", "known_error": "In our tests on 61 crystals, our DFT code and VASP agreed within 0.05 eV on a centre and 1 point on a share nine times in ten, but another choice of orbitals often changes a share by 10 to 60% of itself, and typically moves a centre by 0.1 eV, or by 0.3 for an early metal's d and 0.7 for a metal's p."}, "notes": ["Our DFT code projects the states on free atoms' orbitals, made orthogonal by Löwdin's method, and our own script averages over energy, so counts and shares are approximate.", "A shell's centre is the mean energy of the middle 80% of its filled states, over all its element's atoms, and its marks are the means around their 10% and 90% points. Its count includes its share of the bonds, so a formally empty shell has one too.", "Energies are from the Fermi level, and states are counted down to −12 eV, or −17 for Se 4p. A shell may have gaps between its marks, so its centre is a mean and needn't be a level. Weight in a distant band can pull a mark far out, and the centre too.", "Densities of states are of both spins, and are converged to about 5%, except beside narrow peaks and in dips. Those at the Fermi level are averaged over about 0.1 eV, so beside a steep edge they take in its tail.", "The rest of the states lies in shells that aren't named, such as most elements' outer s, or in no orbital, as between the atoms. Most metals' empty p shells aren't projected on, so their neighbours' counts and shares take in part of that weight.", "These states are calculated without spin–orbit coupling, which would split Se 4p.", "The remaining notes are on the crystal's structure and ground state.", "Without a U, r²SCAN can turn an insulating sulfide or selenide with moments into a metal, as r²SCAN did GaV₄S₈ in our tests, though most such metals had no gap in HSE06 either.", "r²SCAN can give a metal moments that are too large, or that the real one lacks, and can choose the wrong order."], "caution": "The crystal's structure or ground state is in some doubt; see the notes after the results.", "structure": {"cell": {"a": 6.603, "b": 11.523, "c": 6.614, "beta": 108.94}, "sites": [["Cu", "4a", 0, 0.0839, 0], ["Cu", "4a", 0.0016, 0.2506, 0.5018], ["Ni", "4a", -0.0014, 0.4164, 0.0032], ["Se", "4a", 0.1204, 0.4217, 0.3715], ["Se", "4a", 0.1229, 0.2547, 0.8799], ["Se", "4a", 0.1313, 0.0839, 0.3779]], "relaxed_in": "r²SCAN", "starting_structure": "a calculated one from the Alexandria database"}, "values": {"filled_shells": {"Cu 3d": {"electrons_per_atom": 9.6, "centre_eV": -2.54, "lower_mark_eV": -4.0, "upper_mark_eV": -1.1}, "Ni 3d": {"electrons_per_atom": 8.6, "centre_eV": -2.38, "lower_mark_eV": -4.2, "upper_mark_eV": -0.7}, "Se 4p": {"electrons_per_atom": 4.7, "centre_eV": -3.46, "lower_mark_eV": -5.3, "upper_mark_eV": -0.6}}, "states_at_the_fermi_level_per_eV_per_atom": 0.63, "mean_states_per_eV_per_atom_in_ranges_from_the_fermi_level": {"−1.5 to 0 eV": 0.95, "−0.3 to 0 eV": 0.76, "0 to 0.3 eV": 0.56, "0 to 1.5 eV": 0.44}, "shares_at_the_fermi_level_percent": {"Se 4p": 52, "Cu 3d": 22, "Ni 3d": 21, "the rest": 5}, "states_at_the_fermi_level_per_eV_per_atom_of_its_element": {"Cu 3d": 0.41, "Ni 3d": 0.82, "Se 4p": 0.66}}, "ground_state": {"method": "r²SCAN", "program": "our DFT code", "energy_above_hull_meV_per_atom": 55, "magnetic_order": "antiferromagnetic"}, "notes_on_the_results": {"notes": ["Within 1.5 eV of the Fermi level the density of states, per eV and atom and averaged over about 0.1 eV, is highest (1.09) at −1.00 eV. It stays above half of that from −2.73 to +0.13 eV, which reaches beyond those 1.5 eV. Within 1.5 eV of the Fermi level it is lowest (0.066) at the upper end of that range.", "The remaining notes are on the crystal's structure and ground state.", "In its magnetic order, a distortion strains the crystal by up to 0.2% and shifts atoms by up to 0.01 Å, which is averaged out in the structure that is given."]}, "run_times": {"this_property": ["Our DFT code, r²SCAN single point with density of states (24 atoms, 144 k-points, 660-point k-mesh for the density of states, spin-polarised): 18 min on 16 vCPUs (Intel Xeon)."]}}